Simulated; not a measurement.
{"material": "amorphous SiO₂/largely crystalline HfO₂ with an oxide layer of 50% Lu and 50% Nb", "family": "dipole layers between amorphous silica and largely crystalline hafnia", "design": {"dopant": "Nb", "codopant": "Lu", "share": 50}, "added_cations_1e14_per_cm2": {"Lu": 3.63, "Nb": 3.63}, "method": "Learned potentials made this structure. NEP89 quenched the two films, and PET-MAD relaxed them, and then, with every mass set to 25 u, melted the middle of the stack at 5000 K, held it at 3200 K for 4.5 ps, cooled it to 1400 K in 9 ps and then to 100 K, and relaxed it. r²SCAN in our DFT code at 500 eV (PAW, Γ point, dipole correction) then relaxed it for up to 12 steps, towards 0.12 eV/Å. Atoms tagged 0 stayed where the potentials put them, and those tagged 2 moved as one body. The undoped stacks' and crystalline oxides' values were calculated beforehand in our DFT code, with the same PAW files. A threshold shift is the vacuum step of a blank, which is the same stack with a layer of HfO₂, less this stack's.", "check_against_measurements": {"summary": "This method missed its check against measured shifts twice. At first, against the stack with no layer, only three of La, Al, Y, Mg and Sc had the right sign, where four were asked. The blank was brought in after that, and Ti, Ta, Sr and three lanthanides were tried, the last with Y standing in for them in the melt. Differences between layers were then 0.32 V off (root mean square), where 0.25 was allowed and predicting no change gives 0.44. Against the blank, ten of the 11 shifts were too negative, and two of the three measured as positive weren't reproduced. The most negative shift was about twice the largest reported for it, and for the four new elements with negative measured shifts, differences were no better than predicting none. So the check supports a large change's direction, and not its size. Most measured doses are unknown, and two values are inferred from abstracts. The other elements, and the gap, thickness and energy, are unchecked.", "properties": {"threshold shift": {"bar": "missed, with differences between layers 0.32 V off, where 0.25 was allowed and predicting no change gives 0.44, and two of three measured positive shifts not reproduced", "least_change_taken_as_resolved": "0.75 V"}}}, "limits": "There is no silicon channel, gate metal or fixed charge, and the layer was put at the interface by hand. The potentials have no explicit long-range electrostatics. PET-MAD's energies favour large dipoles more than r²SCAN's do, so it probably exaggerates differences between layers. The slab's free faces can set its gap. The melt's height is fixed by an assumed volume for each oxide, which the added thickness mostly repeats.", "zero_of_the_shifts": "The blank only adds HfO₂ to HfO₂, which should shift nothing, yet its vacuum step lies 0.26 ± 0.05 V from that of the stack with no layer, for an unknown cause. So the zero of these shifts is unsure by about that much, and those from the blank were mostly more negative than the measured ones.", "cells": 128, "threshold_shift_V": {"mean": 0.104, "standard_error": 0.074}, "added_thickness_angstrom": {"mean": 2.898, "standard_error": 0.021}, "slab_gap_r2SCAN_plus_HSE06_opening_eV": {"mean": 4.316, "standard_error": 0.041}, "energy_per_cation_from_crystalline_oxide_eV": {"mean": 0.075, "standard_error": 0.034}, "single_cells_shifts_V": [0.95, 0.05, -0.02, -0.89, -1.73, 1.41, -0.84, -0.75, 0.01, -0.33, 0.76, -0.53, 0.68, 0.97, -0.01, 0.64, -0.98, -0.51, -0.42, 0.91, -0.57, 0.14, -0.46, -0.13, -0.99, 1.2, -0.88, -1.2, -1.96, 0.44, 0.77, -1.03, 0.19, 0.85, 0.77, 0.23, -0.46, -0.39, 1.84, -0.35, -0.19, 0.7, -0.38, 0.48, -0.73, 0.25, 1.34, 1.18, 0.32, -1.28, -0.36, 0.46, -0.32, 2.74, 0.63, 0.16, -0.3, 0.23, 0.76, -0.43, -0.25, -0.91, 1.56, 1.45, 0.12, 0.28, 0.57, 0.54, 0.18, -1.4, 0.04, 1.52, 0.78, -0.38, 1.4, -0.27, -0.33, -0.05, -0.26, 0.27, 0.38, -0.19, 0.13, 1.83, 0.22, -0.37, -0.2, 0.21, -0.68, -0.57, 0.12, -0.26, 0.48, 0.28, 1.19, -0.37, -0.36, 0.89, 0.14, -1.39, 0.04, -1.36, 0.91, 1.14, 0.9, 1.12, 1.22, -0.14, -2.07, -2.25, -0.71, -0.12, 0.06, -0.24, 0.16, 0.43, 0.45, 1.06, -0.57, -0.17, 1.14, 0.37, 0.69, 0.15, 0.4, 0.02, 1.11, 0.6], "report": "Means over 128 cells, each ± its standard error. Learned potentials melted, quenched and relaxed them, and r²SCAN relaxed their middles further.\nThreshold shift from the blank: +0.10 ± 0.07 V. Single cells scatter by 0.84 V, with quartiles of −0.37, +0.13 and +0.68 V.\nThat is a dipole of +0.04 ± 0.03 D for each added cation, counted positive where the hafnia's side is positive.\nFrom the stack with no layer, the shift would be +0.37 ± 0.08 V. The check against measurements didn't settle which zero is better.\nFormal ionic charges on the same atoms, with no electronic screening, would give +1.00 ± 0.34 V from the blank.\nIn 4 of the cells, HSE06 at fixed atoms moves the shift by −0.01 ± 0.01 V. That isn't included.\nNo measured shift was compared for Lu.\nNo measured shift was compared for Nb.\nLu: effective coordination number 5.1, with Lu–O bonds of 2.20 Å. Of its oxygens, 40% also bind Si and 50% Hf. Its depths have a standard deviation of 2.1 Å.\nNb: effective coordination number 4.6, with Nb–O bonds of 1.92 Å. Of its oxygens, 23% also bind Si and 56% Hf. Its depths have a standard deviation of 1.7 Å.\nAgainst the stack with no layer, Si–O–Si bridges change by −1.9 ± 0.2 a cell, and oxygens on just one Si by +3.8 ± 0.4. Against the blank, whose HfO₂ itself opens about two bridges, they change by +0.1 ± 0.2 and −0.3 ± 0.4.\nThickness added to the stack with no layer: +2.90 ± 0.02 Å. The melt was held 2.87 Å taller, by an assumed 39.5 Å³ for each added cation with its oxygen, so this thickness mostly repeats an input.\nGap of the whole slab: 4.32 ± 0.04 eV, against 5.09 in the blank. It is r²SCAN's mean of 3.15 eV, plus the 1.17 eV that HSE06 adds in 4 of the cells.\nIn r²SCAN the highest filled state lies 92% on O, with 22% in the two unmelted outer layers. In r²SCAN the lowest empty state lies 60% on Nb, 33% on O, 6% on Hf, with 3% in the two unmelted outer layers. A state's shares are as our DFT code divides it among the atoms, and another division would give other shares.\nEnergy to take in a cation from Lu₂O₃ (space group 206, relaxed in r²SCAN in VASP) and Nb₂O₅ (space group 15, relaxed in r²SCAN in VASP): +0.08 ± 0.03 eV. It includes what the fast quench leaves in the glass.\nr²SCAN's root mean square force on the melted atoms was 0.20 eV/Å before it relaxed them. The largest force left in a cell has a median of 0.11 eV/Å, and is at most 1.77.", "run_times": ["melt and quench of 2 cells with the learned potential PET-MAD, 64 runs (168 atoms): 2,389 to 7,216 s each on 4 vCPUs (AMD EPYC, Intel Xeon).", "r²SCAN relaxation in our DFT code, 128 runs (168 atoms): 129 to 948 s each on 16 vCPUs (AMD EPYC, Intel Xeon).", "HSE06 single point in our DFT code, 4 runs (168 atoms): 418 to 875 s each on 16 vCPUs (AMD EPYC, Intel Xeon)."]}